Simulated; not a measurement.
{"material": "amorphous Hf₇₄Al₁₇Sc₉ oxynitride with 17% N", "family": "amorphous high-κ oxides", "design": {"base": "Hf", "second": "Al", "second_percent": 17, "third": "Sc", "third_percent": 9, "fourth": null, "fourth_percent": 0, "nitrogen": 17}, "nominal_atomic_percent": {"Al": 6.24, "Hf": 27.17, "N": 10.76, "O": 52.52, "Sc": 3.3}, "method": "The learned potential PET-MAD-S 1.6 cooled 6 melts of about 100 atoms (starting temperature 4200 to 4500 K) at 92 to 99 K/ps, with its pressure corrected to DFT's, to 45% of their starting temperature, and then to 300 K in a few ps. r²SCAN+rVV10 then relaxed each glass's atoms and volume at 0 K. Springs kept the hot anions from pairing. So fast a quench leaves more disorder than a real glass has, and the composition may really crystallise or unmix. VASP then calculated the cells in r²SCAN+rVV10 at one k-point, without spin. A cell counts as relaxed if no force is over 0.15 eV/Å. A learned potential proposes how the ions follow a strain or a field, and directions in which it slides are pinned. That can leave one cell's modulus a fifth too high. The moduli are Voigt's averages, an upper bound. Neighbours are counted within 1.32 times the cation's usual distance to its three nearest anions, and their means are over the cations. The mean bond length averages each kind of bond's median. The formation energy is from the elements' crystals and molecules, whose runs had their own cutoff and k-meshes, with no correction. The electrons' responses are plain r²SCAN's. The spectrum is of independent electrons on a finer mesh, with the empty bands raised by HSE06's shift. Tauc's line is fitted where α is 30,000 to 200,000 per cm, and no gap is given where it ends well below the cells' lowest transitions. The index is at 633 nm, from ε∞ in a finite field, with that spectrum's dispersion.", "check_against_measurements": {"summary": "Against measurements on dense films and bulk glasses of oxides and oxynitrides, this method's mean error, and its root-mean-square error in a change, were: density 1% low and 5% (45 cases); Young's modulus 18% low and 21% (29 cases); index 1% high and 3% (34 cases); dielectric constant κ 3% low and 37% (76 cases); Tauc gap 13% low and 23% (31 cases, and 1 with no value). Over amorphous materials of all sorts, they were 1% high and 2% for 50 bond lengths, and 1% high and 13% for 53 coordination numbers. No formation energy or thermal conductivity was compared.", "properties": {"density": {"bar": "met", "least_change_taken_as_resolved": "12%"}, "Young's modulus": {"bar": "missed, with an error in a change of 21% (23% among films), against a bar of 11% and 64% for predicting no change", "least_change_taken_as_resolved": "26%"}, "refractive index": {"bar": "missed, with an error in a change of 4.1% among films, against a bar of 3.5% and 19% for predicting no change", "least_change_taken_as_resolved": "7%"}, "dielectric constant κ": {"bar": "missed, with an error in a change of 37% (45% among films), against a bar of 15% and 90% for predicting no change", "least_change_taken_as_resolved": "57%"}, "Tauc gap": {"bar": "missed, with an error in a change of 23%, against a bar of 9% and 39% for predicting no change", "least_change_taken_as_resolved": "26%"}, "mean bond length": {"bar": "missed, with an error in a change of 2.7% among films, against a bar of 2% and 22% for predicting no change", "least_change_taken_as_resolved": "4%"}, "mean coordination number": {"bar": "missed, with an error in a change of 13% (15% among films), against a bar of 10% and 69% for predicting no change", "least_change_taken_as_resolved": "17%"}}}, "density_g_per_cm3": {"mean": 8.561, "standard_error": 0.133, "cells": 6}, "youngs_modulus_gpa": {"mean": 163.787, "standard_error": 7.878, "cells": 6}, "refractive_index": {"mean": 2.178, "standard_error": 0.016, "cells": 4}, "static_dielectric_constant": {"mean": 19.271, "standard_error": 0.694, "cells": 4}, "tauc_gap_ev": {"mean": 4.226, "standard_error": 0.075, "cells": 4}, "mean_coordination": {"mean": 6.014, "standard_error": 0.065, "cells": 6}, "mean_bond_length_angstrom": {"mean": 2.089, "standard_error": 0.003, "cells": 6}, "formation_energy_ev_per_atom": {"mean": -3.302, "standard_error": 0.007, "cells": 6}, "reuss_lower_bound_on_youngs_modulus_gpa": 149.985, "neighbours": {"Al": {"N": {"number": 0.541, "median_distance_angstrom": 1.852}, "O": {"number": 3.973, "median_distance_angstrom": 1.812}}, "Hf": {"N": {"number": 1.341, "median_distance_angstrom": 2.13}, "O": {"number": 4.988, "median_distance_angstrom": 2.124}}, "N": {"Al": {"number": 0.308, "median_distance_angstrom": 1.852}, "Hf": {"number": 3.385, "median_distance_angstrom": 2.13}, "Sc": {"number": 0.262, "median_distance_angstrom": 2.149}}, "O": {"Al": {"number": 0.465, "median_distance_angstrom": 1.812}, "Hf": {"number": 2.589, "median_distance_angstrom": 2.124}, "Sc": {"number": 0.339, "median_distance_angstrom": 2.152}}, "Sc": {"N": {"number": 0.85, "median_distance_angstrom": 2.149}, "O": {"number": 5.35, "median_distance_angstrom": 2.152}}}, "spectrum": {"note": "Near and below the gap it includes the defect states that so fast a quench leaves.", "photon_energy_ev": [3.2, 3.7, 4.2, 4.7, 5.2, 5.7, 6.2, 6.7, 7.2], "epsilon_2": [0.0, 0.0, 0.018, 0.287, 0.947, 2.015, 2.927, 3.905, 4.644]}, "notes_on_the_results": {"remarks": ["HSE06's highest filled and lowest empty levels at Γ, which may be a defect's, lie 4.19, 3.91, 4.30, 4.73 eV apart in the cells. It puts the six levels on each side of the gap 0.94 eV further apart, on average, than r²SCAN does.", "Tauc's line is fitted to the cells' mean r²SCAN spectrum of independent electrons, raised by that much, where α is 30,000 to 200,000 cm⁻¹. α first reaches 10,000 cm⁻¹ at 4.45 eV and 100,000 cm⁻¹ at 5.25 eV.", "The cells' own indices are 2.215, 2.158, 2.194, 2.145, and those cells' mean density is 8.580 g/cm³."]}, "run_times": ["melt and quench on the learned potential PET-MAD-S 1.6 (with VASP's single points, to correct its pressure), 6 runs (98 to 103 atoms): 7,075 to 11,044 s each on 4 vCPUs (AMD EPYC).", "r²SCAN+rVV10 relaxation in VASP, 6 runs (98 to 103 atoms): 369 to 1,730 s each on 16 vCPUs (AMD EPYC, Intel Xeon).", "r²SCAN response to a field in VASP, 4 runs (101 to 103 atoms): 1,512 to 2,001 s each on 16 vCPUs (AMD EPYC).", "r²SCAN+rVV10 force constants in VASP, 4 runs (101 to 103 atoms): 668 to 852 s each on 16 vCPUs (AMD EPYC).", "r²SCAN+rVV10 elastic constants in VASP, 6 runs (98 to 103 atoms): 1,024 to 1,846 s each on 16 vCPUs (AMD EPYC).", "HSE06 levels in VASP, 4 runs (101 to 103 atoms): 234 to 420 s each on 16 vCPUs (AMD EPYC).", "r²SCAN optical spectrum in VASP, 4 runs (101 to 103 atoms): 751 to 1,111 s each on 16 vCPUs (AMD EPYC)."]}